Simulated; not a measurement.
{"formula": "ZnO", "space_group": "P6_3mc", "property": "the optical frequencies, with the atoms that move in each", "method": {"name": "lattice dynamics at Γ, starting from the crystal as relaxed in LAK", "program": "VASP 6.6.1", "run_in": "LAK", "as_run": ["VASP calculated the vibrations at Γ from displacements in LAK, for the relaxed crystal."], "in_general": "The harmonic frequencies at the zone centre of the primitive cell are calculated in the ground state's own method and magnetic order, for a metal or an insulator. They leave out the longitudinal shift, anharmonicity and the rest of the zone, so they can't show that a crystal is stable. Against 15 or more crystals' measurements, r²SCAN's and HSE06's highest frequency was typically 2 or 3% off, more if soft. Our DFT code gives the force constants, or VASP the forces on displaced atoms, from which our own scripts take them. The scripts impose the crystal's symmetry and the acoustic sum rule, and find the modes."}, "notes": ["VASP calculated the vibrations at Γ from displacements in LAK, for the relaxed crystal."], "structure": {"cell": {"a": 3.273, "c": 5.279}, "sites": [["Zn", "2b", "1/3", "2/3", 0], ["O", "2b", "1/3", "2/3", 0.3795]], "relaxed_in": "LAK", "starting_structure": "a measured one from the Crystallography Open Database"}, "values": {"lowest_optical_vibration_at_Γ_in_cm⁻¹": 99, "highest_vibration_at_Γ_without_the_longitudinal_shift_in_cm⁻¹": 537}, "notes_on_the_results": {"notes": ["Optical vibrations at Γ in cm⁻¹, each with the element that has the largest share of its kinetic energy: 99 (×2, 86% Zn), 264 (99% Zn), 367 (80% O), 391 (×2, 80% O), 420 (×2, 86% O), 537 (99% O). In a polar crystal these are the transverse frequencies.", "Each element's frequency in cm⁻¹, if one of its atoms moved in every primitive cell, all in step, with the other atoms held, as a root mean square over sites and directions: Zn 193 and O 398. That leaves out the forces between an atom and its own copies, the nearest 3.3 Å away, so an atom that moved alone could be far faster. The root mean square of all the frequencies at Γ, with the three acoustic ones as zero, is 313 cm⁻¹."]}, "run_times": {"this_calculation": ["VASP, LAK forces in one displaced cell for Γ phonons, 4 runs (4 atoms, 600 k-points): 39 to 46 s each on 16 vCPUs (AMD EPYC), summing to 2.8 min."]}}